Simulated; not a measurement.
{"series": "1.43 guests per nm² at the asymmetric 33.6° boundary (-2 -13 5)/(-3 -3 2) (Σ33) of Mo (bcc)", "what_changes": "the guest", "about": "These values are gathered from the members' own records, and the series may have further members that aren't given here. A pair of members is compared in the methods that have both. The methods disagree on it if two put it in opposite orders, each by more than any stated margin, and it's otherwise too close to tell if one is within that margin. Signs are counted likewise. A percentage is null where the mean size is within the margin. Agreement between methods doesn't show that they're right.", "quantities": [{"quantity": "the added specific resistance at 300 K, in fΩ m²", "methods_and_checks": ["Plane-wave DFT, of one flat boundary in a small repeat, which r²SCAN relaxed from learned potentials' proposals. Clean, it has about 0.84 fΩ m² in r²SCAN. A resistance is from the Landauer transmission, and leaves out the perfect crystals' ballistic one. We found no usable measurement of what a known amount of an impurity adds to a boundary's resistance. On elemental metals' clean boundaries this method missed its lab check, as in earlier studies, since real polycrystals resisted up to several times as much. These energies haven't been compared with measurements."], "members": [{"member": "C", "r²SCAN": 0.047, "PBEsol": 0.041, "LAK": 0.049}, {"member": "O", "r²SCAN": 0.096, "PBEsol": 0.087, "LAK": 0.104}], "agreement": {"margin": 0.01, "all methods": {"on_each_member's_sign": {"agree": 2, "disagree": 0}, "on_each_pair's_order": {"agree": 1, "disagree": 0}}, "PBEsol against r²SCAN": {"on_each_member's_sign": {"agree": 2, "disagree": 0}, "on_each_pair's_order": {"agree": 1, "disagree": 0}, "mean_difference": -0.0075, "mean_absolute_difference_as_percent_of_the_mean_size": 10.5, "mean_absolute_difference_in_changes_between_members_as_percent_of_their_mean_size": 6.1}, "LAK against r²SCAN": {"on_each_member's_sign": {"agree": 2, "disagree": 0}, "on_each_pair's_order": {"agree": 1, "disagree": 0}, "mean_difference": 0.005, "mean_absolute_difference_as_percent_of_the_mean_size": 7.0, "mean_absolute_difference_in_changes_between_members_as_percent_of_their_mean_size": 12.2}}}, {"quantity": "the segregation energy from the bulk, in eV for each guest, which favours the boundary if negative", "methods_and_checks": ["Plane-wave DFT, of one flat boundary in a small repeat, which r²SCAN relaxed from learned potentials' proposals. Clean, it has about 0.84 fΩ m² in r²SCAN. A resistance is from the Landauer transmission, and leaves out the perfect crystals' ballistic one. We found no usable measurement of what a known amount of an impurity adds to a boundary's resistance. On elemental metals' clean boundaries this method missed its lab check, as in earlier studies, since real polycrystals resisted up to several times as much. These energies haven't been compared with measurements."], "members": [{"member": "C", "r²SCAN": -2.39, "PBEsol": -2.41, "RPBE": -2.16}, {"member": "O", "r²SCAN": -2.64, "PBEsol": -2.61, "RPBE": -2.49}], "agreement": {"margin": 0.1, "all methods": {"on_each_member's_sign": {"agree": 2, "disagree": 0}, "on_each_pair's_order": {"agree": 1, "disagree": 0}}, "PBEsol against r²SCAN": {"on_each_member's_sign": {"agree": 2, "disagree": 0}, "on_each_pair's_order": {"agree": 1, "disagree": 0}, "mean_difference": 0.005, "mean_absolute_difference_as_percent_of_the_mean_size": 1.0, "mean_absolute_difference_in_changes_between_members_as_percent_of_their_mean_size": 20.0}, "RPBE against r²SCAN": {"on_each_member's_sign": {"agree": 2, "disagree": 0}, "on_each_pair's_order": {"agree": 1, "disagree": 0}, "mean_difference": 0.19, "mean_absolute_difference_as_percent_of_the_mean_size": 7.6, "mean_absolute_difference_in_changes_between_members_as_percent_of_their_mean_size": 32.0}}}]}